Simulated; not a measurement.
{"formula": "KUS3", "space_group": "Pm-3m", "property": "magnetic ground state among collinear orders", "method": {"name": "r²SCAN+rVV10", "program": "dft", "known_error": "On compounds of Ce, Yb and the actinides in our tests, it told rightly whether a magnet has a net moment or is an antiferromagnet in 29 of 41, and gave moments to 30 of 43 that have no magnetic order. Its competing phases and elements may have used any of our builds. Put on one zero, their energies agreed within 0.13 meV per atom in nine of ten, but about one magnetic run in fifty ended in another state."}, "notes": ["The moments are spins alone, and a site's is that within a sphere whose radius is about 0.4 of its atom's shortest bond.", "A partly filled 5f shell has several states in r²SCAN, and a calculation can end in one that is up to 0.1 eV per atom above the lowest, with another gap and another ranking of the magnetic orders.", "The moments on uranium are the spins alone, without the orbital moment, which opposes the spin and is usually as large or larger. The real moments on uranium, and their order, may be quite different, or they may vanish.", "r²SCAN puts the filled 5f levels of uranium too high and the empty ones too low, so the real gap may be much wider than r²SCAN's."], "caution": "Some of these results are doubtful; see the notes after them.", "values": {"magnetic_order": "antiferromagnetic", "net_moment_μB_per_formula_unit": 0.0, "site_moments_μB": {"U": [1.19, -1.19]}}, "structure": {"cell": {"a": 5.17}, "sites": [["K", "1a", 0, 0, 0], ["U", "1b", 0.5, 0.5, 0.5], ["S", "3c", 0, 0.5, 0.5]], "relaxed_in": "r²SCAN+rVV10", "starting_structure": "a calculated one, made by putting other elements into a structure from the Materials Project or the Crystallography Open Database and relaxing it with the learned potential PET-OMat"}, "ground_state": {"method": "r²SCAN+rVV10", "program": "dft", "energy_above_hull_meV_per_atom": 13}, "notes_on_the_results": {"notes": ["By their coarse meshes of k-points, the list's energies can be several meV off.", "Spins are opposed in all of the U–U pairs at 5.17 Å and in none at 7.31 Å. The spins form alternating (111) layers, 3.0 Å apart. The pairs that S bridges at over 140° are U–S–U at 5.17 Å (180°), all opposed.", "This is the lowest state found from nine collinear starts. The list's distances and energies, per U, are from rougher runs with fewer k-points, on the structure relaxed from parallel spins. With the two compared states relaxed and with the full k-points, this state lies 300 meV per U below parallel spins. The list leaves out the state without moments, which lies at +344. In the list, the states at −16.9 and 0 are metals.", "Parallel spins stay a metal, where this order has a gap. They may have missed a filling of the orbitals that would give them one too, so the difference between the two may not be a coupling of the spins.", "Its bands and formation energy have no values with spin–orbit coupling, since the further runs for that didn't find the crystal's gap again, even without the coupling.", "The sizes of their spin moments in μB with the coupling, and in brackets without it, are: U 1.09 (1.09)."]}}